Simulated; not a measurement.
{"material": "amorphous SiO₂/largely crystalline HfO₂ with an oxide layer of 75% Pm and 25% Lu", "family": "dipole layers between amorphous silica and largely crystalline hafnia", "design": {"dopant": "Pm", "codopant": "Lu", "share": 25}, "added_cations_1e14_per_cm2": {"Lu": 1.81, "Pm": 5.44}, "method": "Learned potentials made this structure. NEP89 quenched the two films, and PET-MAD relaxed them, and then, with every mass set to 25 u, melted the middle of the stack at 5000 K, held it at 3200 K for 4.5 ps, cooled it to 1400 K in 9 ps and then to 100 K, and relaxed it. r²SCAN in our DFT code at 500 eV (PAW, Γ point, dipole correction) then relaxed it for up to 12 steps, towards 0.12 eV/Å. Atoms tagged 0 stayed where the potentials put them, and those tagged 2 moved as one body. The undoped stacks' and crystalline oxides' values were calculated beforehand in our DFT code, with the same PAW files. A threshold shift is the vacuum step of a blank, which is the same stack with a layer of HfO₂, less this stack's. The learned potential is poor for open 4f shells, so it melted La in place of Pm, and only the DFT relaxation tells the two apart. There Pm is trivalent, with its 4f electrons held in the core, so their levels are left out of the gap.", "check_against_measurements": "This method missed its check: for six elements, differences between mean shifts were 0.32 V off, where 0.25 was allowed and predicting no change gives 0.44. That supports a large change's direction, and not its size. The other quantities are unchecked. No measured shift was compared for Lu. No measured shift was compared for Pm.", "limits": "There is no silicon channel, gate metal or fixed charge, and the layer was put at the interface by hand. The potentials have no explicit long-range electrostatics. PET-MAD's energies favour large dipoles more than r²SCAN's do, so it probably exaggerates differences between layers. The slab's free faces can set its gap. The melt's height is fixed by an assumed volume for each oxide, which the added thickness mostly repeats.", "note": "This is one small glass. Its step scatters from glass to glass by 0.6 to 1.2 V, depending on the layer, so only the mean of many is a prediction. A state's shares are as our DFT code divides it among the atoms, and another division would give other shares.", "caution": "Some of these results are doubtful; see the notes after them.", "zero_of_the_shifts": "The blank only adds HfO₂ to HfO₂, which should shift nothing, yet its vacuum step lies 0.26 ± 0.05 V from that of the stack with no layer, for an unknown cause. So the zero of these shifts is unsure by about that much, and those from the blank were mostly more negative than the measured ones.", "threshold_shift_of_all_cells_V": {"mean": -0.465, "standard_error": 0.071, "cells": 128, "mean_from_the_stack_with_no_layer": -0.201}, "r2SCAN": {"vacuum_step_hafnia_less_silica_eV": 0.15, "slab_gap_eV": 3.484, "highest_filled_state_shares": {"Si": 0.0, "O": 0.92, "Hf": 0.03, "Pm": 0.02, "Lu": 0.02}, "lowest_empty_state_shares": {"Si": 0.21, "O": 0.65, "Hf": 0.0, "Pm": 0.11, "Lu": 0.03}, "threshold_shift_V": -1.002, "largest_force_left_eV_per_angstrom": 0.067, "dopants": {"Lu": {"effective_coordination_number": 4.74, "oxygen_bond_angstrom": 2.165, "share_of_its_oxygens_on_Si": 0.45, "share_of_its_oxygens_on_Hf": 0.36}, "Pm": {"effective_coordination_number": 4.76, "oxygen_bond_angstrom": 2.336, "share_of_its_oxygens_on_Si": 0.38, "share_of_its_oxygens_on_Hf": 0.57}}, "Si_O_Si_bridges": 43, "oxygens_on_one_Si": 10, "O_O_bonds": 0}, "structure_from_the_learned_potentials": {"cell_angstrom": [10.5, 10.5, 29.0], "elements": "Si O Si O O O O O O Si O O O O Si Si O Si O Si O O O O Si O Si Si O O Si O O Si Si Si O O O Si O Si O O O Si Si Si Si O O O O O O O O O O O Si Si O O Si O O Si O O O O O O O Hf Hf O O Hf O O O Hf O O Hf O Hf O O Hf O Hf O O Hf Hf O O Hf O O Hf O O O O Hf Hf Hf O O O O O Hf O Hf O O O O O O O O Hf Hf O O O Hf Hf Hf O O O O O O Hf Hf O Pm Lu O O O Pm O Pm Pm O Pm O O O Pm O O O O Lu", "tags": "00010100001101010001111001111001111101100101001000011001000111011110001111212111112121212121211111221211212122221112212222211211122122121222122211111111111111111111", "positions_angstrom": [[9.522, 5.212, 6.259], [1.116, 10.161, 7.469], [8.882, 2.516, 6.252], [2.136, 8.986, 11.62], [2.77, 6.05, 5.426], [10.439, 8.861, 18.178], [8.828, 3.955, 5.475], [6.67, 3.954, 8.825], [2.35, 8.626, 5.544], [1.227, 9.735, 5.88], [1.707, 8.993, 14.19], [3.278, 7.011, 13.113], [7.623, 1.512, 5.985], [4.562, 8.204, 9.986], [9.323, 7.994, 6.198], [3.238, 4.466, 9.007], [2.025, 3.406, 5.164], [4.542, 7.228, 8.709], [2.175, 1.933, 7.214], [2.388, 0.078, 11.277], [8.38, 0.722, 10.628], [0.581, 1.94, 9.191], [1.092, 0.856, 11.972], [5.944, 7.46, 7.891], [6.15, 8.318, 6.511], [6.19, 10.054, 10.661], [1.954, 7.993, 12.929], [9.794, 8.072, 9.284], [2.497, 0.329, 9.628], [8.635, 5.38, 7.626], [1.447, 2.0, 5.757], [7.804, 8.654, 13.458], [6.183, 2.2, 10.688], [7.326, 7.216, 12.884], [0.923, 2.223, 12.878], [0.429, 3.311, 10.003], [1.71, 0.561, 5.036], [4.188, 3.186, 9.418], [8.228, 8.511, 9.619], [3.375, 7.465, 5.994], [9.518, 6.581, 5.416], [6.9, 0.844, 11.328], [7.717, 8.217, 6.091], [4.14, 5.766, 9.379], [3.365, 7.484, 7.62], [2.111, 4.739, 6.14], [4.681, 7.612, 13.662], [8.258, 4.146, 8.602], [6.875, 0.624, 7.151], [3.033, 4.495, 7.436], [9.944, 7.774, 7.704], [6.74, 1.082, 12.878], [0.384, 3.348, 11.675], [5.924, 9.937, 6.603], [8.842, 2.826, 7.85], [10.251, 9.67, 9.558], [4.935, 7.755, 5.539], [0.576, 4.932, 6.638], [10.242, 9.147, 5.51], [10.369, 6.908, 10.164], [8.658, 10.093, 9.482], [5.721, 2.686, 9.214], [5.98, 1.523, 8.143], [0.724, 6.936, 12.96], [5.638, 8.612, 11.122], [9.441, 4.134, 9.835], [2.291, 2.771, 13.519], [1.67, 0.915, 8.367], [10.326, 1.927, 5.88], [8.086, 10.448, 7.996], [1.765, 4.269, 9.73], [5.002, 8.847, 12.611], [8.289, 0.623, 15.799], [4.876, 8.799, 19.95], [1.387, 4.61, 23.959], [2.739, 8.845, 16.057], [8.392, 6.054, 22.429], [10.191, 1.017, 18.192], [8.414, 6.21, 20.207], [1.593, 5.019, 18.296], [1.564, 10.487, 16.433], [1.372, 1.035, 20.291], [6.635, 2.219, 21.953], [10.166, 2.21, 19.837], [1.381, 2.166, 23.896], [3.287, 6.183, 18.386], [3.136, 3.462, 23.535], [1.424, 6.259, 20.223], [6.637, 3.469, 23.54], [1.047, 3.924, 16.679], [4.89, 9.86, 23.956], [4.912, 10.245, 18.435], [10.134, 7.462, 21.938], [3.125, 7.644, 19.833], [10.238, 6.149, 18.21], [8.343, 1.364, 20.303], [1.363, 10.224, 18.586], [10.213, 7.61, 19.767], [6.64, 10.189, 22.142], [8.393, 9.866, 23.953], [6.527, 2.225, 19.78], [3.14, 4.933, 22.144], [6.504, 9.029, 17.972], [6.66, 7.777, 19.714], [10.137, 10.188, 22.132], [6.518, 6.342, 18.26], [3.135, 2.212, 21.948], [4.843, 3.547, 20.215], [4.89, 0.803, 22.433], [10.14, 8.715, 23.522], [1.388, 0.8, 22.421], [10.129, 2.216, 21.942], [8.435, 8.737, 19.724], [3.463, 3.696, 18.057], [9.303, 3.521, 18.667], [8.388, 2.174, 23.905], [4.89, 6.051, 22.432], [8.654, 4.9, 16.374], [3.142, 8.714, 23.526], [6.65, 7.467, 21.947], [3.144, 7.46, 21.943], [3.142, 10.185, 22.135], [4.884, 4.612, 23.964], [3.045, 8.94, 18.142], [4.335, 10.445, 16.445], [1.39, 7.418, 23.891], [6.407, 1.115, 18.156], [3.144, 2.452, 19.834], [8.278, 5.209, 18.331], [8.4, 7.423, 23.904], [6.639, 4.939, 22.15], [4.871, 1.005, 20.256], [8.388, 0.807, 22.427], [1.389, 6.046, 22.425], [4.971, 4.995, 18.814], [4.883, 2.169, 23.909], [6.721, 3.85, 18.567], [4.895, 7.419, 23.902], [8.389, 4.617, 23.96], [10.139, 4.933, 22.139], [1.377, 3.536, 19.67], [6.645, 8.716, 23.532], [10.136, 3.463, 23.531], [1.391, 9.86, 23.946], [10.234, 6.624, 15.696], [8.551, 9.824, 17.697], [5.966, 6.613, 13.668], [10.314, 1.96, 14.014], [8.465, 6.08, 12.858], [9.503, 2.713, 16.329], [4.792, 2.006, 14.76], [9.682, 9.984, 14.252], [4.504, 2.654, 12.745], [1.446, 8.813, 20.137], [6.092, 10.478, 14.968], [4.917, 6.292, 20.348], [4.503, 8.324, 15.077], [1.795, 7.131, 16.308], [2.939, 2.041, 16.185], [3.078, 1.081, 18.39], [6.696, 7.411, 11.361], [3.692, 0.771, 11.902], [9.194, 8.587, 15.916], [10.119, 5.683, 11.745]]}, "structure_after_r2SCAN": {"cell_angstrom": [10.5, 10.5, 29.0], "elements": "Si O Si O O O O O O Si O O O O Si Si O Si O Si O O O O Si O Si Si O O Si O O Si Si Si O O O Si O Si O O O Si Si Si Si O O O O O O O O O O O Si Si O O Si O O Si O O O O O O O Hf Hf O O Hf O O O Hf O O Hf O Hf O O Hf O Hf O O Hf Hf O O Hf O O Hf O O O O Hf Hf Hf O O O O O Hf O Hf O O O O O O O O Hf Hf O O O Hf Hf Hf O O O O O O Hf Hf O Pm Lu O O O Pm O Pm Pm O Pm O O O Pm O O O O Lu", "tags": "00010100001101010001111001111001111101100101001000011001000111011110001111212111112121212121211111221211212122221112212222211211122122121222122211111111111111111111", "positions_angstrom": [[9.522, 5.212, 6.259], [1.116, 10.161, 7.469], [8.882, 2.516, 6.252], [2.085, 8.886, 11.459], [2.77, 6.05, 5.426], [10.403, 8.794, 17.939], [8.828, 3.955, 5.475], [6.67, 3.954, 8.825], [2.35, 8.626, 5.544], [1.227, 9.735, 5.88], [1.638, 9.025, 13.984], [3.316, 7.041, 13.003], [7.623, 1.512, 5.985], [4.496, 8.259, 9.928], [9.323, 7.994, 6.198], [3.242, 4.468, 9.008], [2.025, 3.406, 5.164], [4.542, 7.228, 8.709], [2.175, 1.933, 7.214], [2.369, -0.013, 11.213], [8.364, 0.732, 10.626], [0.574, 1.933, 9.162], [1.078, 0.786, 11.878], [5.944, 7.46, 7.891], [6.15, 8.318, 6.511], [6.188, 10.061, 10.54], [1.941, 7.946, 12.811], [9.832, 8.095, 9.285], [2.522, 0.319, 9.585], [8.635, 5.38, 7.626], [1.447, 2.0, 5.757], [7.988, 8.68, 13.124], [6.146, 2.199, 10.699], [7.362, 7.252, 12.7], [0.937, 2.134, 12.811], [0.439, 3.293, 9.985], [1.71, 0.561, 5.036], [4.185, 3.181, 9.39], [8.264, 8.505, 9.624], [3.375, 7.465, 5.994], [9.518, 6.581, 5.416], [6.867, 0.816, 11.299], [7.717, 8.217, 6.091], [4.147, 5.766, 9.374], [3.365, 7.484, 7.62], [2.111, 4.739, 6.14], [4.717, 7.659, 13.576], [8.258, 4.146, 8.602], [6.875, 0.624, 7.151], [3.033, 4.495, 7.436], [9.944, 7.774, 7.704], [6.63, 0.999, 12.846], [0.4, 3.287, 11.642], [5.924, 9.937, 6.603], [8.842, 2.826, 7.85], [10.26, 9.701, 9.548], [4.935, 7.755, 5.539], [0.576, 4.932, 6.638], [10.242, 9.147, 5.51], [10.443, 6.928, 10.133], [8.658, 10.096, 9.488], [5.718, 2.686, 9.216], [5.98, 1.523, 8.143], [0.744, 6.85, 12.92], [5.604, 8.642, 11.042], [9.455, 4.127, 9.817], [2.322, 2.658, 13.432], [1.67, 0.915, 8.367], [10.326, 1.927, 5.88], [8.086, 10.448, 7.996], [1.768, 4.265, 9.72], [5.028, 8.895, 12.536], [8.308, 0.584, 15.624], [4.822, 8.709, 19.69], [1.342, 4.519, 23.67], [2.671, 8.827, 15.842], [8.348, 5.964, 22.14], [10.143, 0.969, 17.928], [8.387, 6.116, 19.89], [1.563, 4.932, 18.009], [1.495, 10.476, 16.208], [1.306, 0.966, 20.024], [6.591, 2.129, 21.664], [10.118, 2.153, 19.568], [1.336, 2.076, 23.607], [3.242, 6.098, 18.109], [3.091, 3.372, 23.246], [1.37, 6.165, 19.921], [6.592, 3.378, 23.25], [1.062, 3.734, 16.423], [4.846, 9.77, 23.666], [4.826, 10.173, 18.213], [10.089, 7.371, 21.649], [3.073, 7.555, 19.56], [10.217, 6.08, 17.877], [8.29, 1.282, 19.989], [1.306, 10.165, 18.356], [10.169, 7.516, 19.493], [6.596, 10.098, 21.853], [8.348, 9.776, 23.664], [6.482, 2.144, 19.472], [3.096, 4.842, 21.854], [6.452, 9.001, 17.712], [6.608, 7.689, 19.425], [10.092, 10.098, 21.843], [6.483, 6.273, 17.944], [3.09, 2.121, 21.659], [4.814, 3.474, 19.918], [4.846, 0.713, 22.144], [10.096, 8.625, 23.232], [1.343, 0.71, 22.132], [10.084, 2.125, 21.653], [8.383, 8.64, 19.463], [3.434, 3.61, 17.762], [9.279, 3.471, 18.393], [8.344, 2.083, 23.616], [4.846, 5.961, 22.143], [8.695, 4.787, 16.059], [3.097, 8.624, 23.237], [6.606, 7.377, 21.658], [3.099, 7.37, 21.654], [3.098, 10.094, 21.846], [4.84, 4.522, 23.674], [2.987, 8.878, 17.906], [4.213, 10.44, 16.242], [1.345, 7.328, 23.602], [6.281, 1.082, 17.806], [3.104, 2.399, 19.576], [8.242, 5.134, 18.005], [8.355, 7.333, 23.615], [6.595, 4.849, 21.861], [4.842, 0.924, 19.976], [8.343, 0.717, 22.138], [1.345, 5.956, 22.136], [4.946, 4.916, 18.511], [4.838, 2.079, 23.62], [6.708, 3.78, 18.29], [4.851, 7.329, 23.613], [8.345, 4.527, 23.671], [10.094, 4.843, 21.85], [1.345, 3.464, 19.39], [6.601, 8.626, 23.242], [10.091, 3.373, 23.242], [1.346, 9.77, 23.657], [10.189, 6.56, 15.496], [8.532, 9.754, 17.48], [6.048, 6.727, 13.591], [10.311, 1.871, 13.923], [8.437, 6.05, 12.666], [9.556, 2.642, 16.143], [4.849, 2.05, 14.756], [9.673, 9.93, 14.162], [4.501, 2.441, 12.706], [1.403, 8.729, 19.893], [6.082, 10.633, 15.041], [4.895, 6.205, 20.048], [4.498, 8.331, 14.991], [1.748, 7.096, 16.023], [2.908, 1.988, 16.034], [3.01, 1.014, 18.169], [6.621, 7.396, 11.213], [3.682, 0.622, 11.852], [9.14, 8.476, 15.714], [10.143, 5.635, 11.667]]}, "notes_on_the_results": {"known_limit": "Where our DFT code holds a lanthanide's 4f shell in the core, it uses pslibrary's PAW files with an added f projector. That projector was set by agreement with VASP, so a repeat in VASP isn't wholly independent. "}, "run_times": ["melt and quench of 2 cells with the learned potential PET-MAD, 64 runs (164 atoms): 3,929 to 6,379 s each on 4 vCPUs (AMD EPYC).", "r²SCAN relaxation in our DFT code, 128 runs (164 atoms): 197 to 1,053 s each on 16 vCPUs (AMD EPYC, Intel Xeon).", "HSE06 single point in our DFT code, 4 runs (164 atoms): 778 to 956 s each on 16 vCPUs (AMD EPYC, Intel Xeon)."]}